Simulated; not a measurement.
{"formula": "ScAgGa4", "space_group": "Immm", "property": "electric field gradients and quadrupole couplings", "method": {"name": "r²SCAN", "program": "dft", "known_error": "In our tests on 74 crystals, 83 quadrupole couplings of various elements lay typically 10% from the measured ones, and within 25% four times in five, though small ones can be far off."}, "notes": ["The gradients are for atoms at rest. Vzz is the tensor's principal value of largest size. A coupling is the size of eQVzz/h, for the isotope's tabulated quadrupole moment Q (Stone, IAEA, INDC(NDS)-0833, 2021)."], "caution": "Some of these results are doubtful; see the notes after them.", "values": {"sites": {"Sc": {"Vzz_1e21_V_per_m2": -0.44, "asymmetry": 0.26, "isotope": "45Sc", "quadrupole_coupling_size_MHz": 2.32, "highest_NQR_line_MHz": 0.494}, "Ag": {"Vzz_1e21_V_per_m2": -3.69, "asymmetry": 0.44}, "Ga": {"Vzz_1e21_V_per_m2": 8.57, "asymmetry": 0.26, "Vzz_axis": "at 74° to its shortest bond (to Ga)", "isotope": "69Ga", "quadrupole_coupling_size_MHz": 35.4, "highest_NQR_line_MHz": 17.9}}}, "structure": {"cell": {"a": 4.185, "b": 6.015, "c": 8.327}, "sites": [["Sc", "2a", 0, 0, 0], ["Ag", "2d", 0.5, 0, 0.5], ["Ga", "8l", 0, 0.2545, 0.3348]], "relaxed_in": "r²SCAN", "starting_structure": "a calculated one from the Alexandria database"}, "ground_state": {"method": "r²SCAN", "program": "dft", "energy_above_hull_meV_per_atom": 84, "magnetic_order": "none"}, "notes_on_the_results": {"notes": ["By Löwdin's projections, Ga's p orbital along the axis of Vzz holds 0.64 electrons, and the two across it 0.80 each on average. These counts move charge from anions to cations, so they compare only between sites with like neighbours, and to about 0.03 electron. In our tests an imbalance of under 0.2 electron followed the gradient poorly.", "At Sc and Ag, a coarser mesh of k-points may change the gradient by up to a quarter, or by 0.04 × 10²¹ V/m² where it is small."]}, "run_times": {"this_property": ["r²SCAN single point with electric field gradients, 2 runs (6 atoms): 10 s (1,944 k-points) and 17 s (4,000 k-points) on 16 vCPUs (AMD EPYC).", "r²SCAN single point (6 atoms, 768 k-points): 14 s on 4 vCPUs (AMD EPYC).", "Together these used 8.1 vCPU-minutes."]}}